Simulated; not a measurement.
{"formula": "Ca3MgFe2(CO3)6", "space_group": "P-1", "property": "electric field gradients and quadrupole couplings", "method": {"name": "r²SCAN+U (U = 2.5 eV on Fe)", "program": "dft", "known_error": "In our tests on 74 crystals, none a known magnet or with a U, 83 quadrupole couplings lay typically 10% from the measured ones, but small ones can be far off, and in four salts with nearly degenerate d orbitals Fe's Mössbauer splittings were mostly 1.6 to 3 times too large."}, "notes": ["The gradients are for atoms at rest. Vzz is the tensor's principal value of largest size. A coupling is the size of eQVzz/h, for the isotope's tabulated quadrupole moment Q (Stone, IAEA, INDC(NDS)-0833, 2021). A site's number counts its element's sites in the structure's order.", "The gradients are those of the magnetic state, whose order, uneven filling of the orbitals or slight distortion can give a site a gradient or an asymmetry that the structure's symmetry forbids. Where it makes a site's atoms differ, the largest is given. An NQR line leaves out the hyperfine field of that order, which would split it.", "The remaining notes are on the crystal's structure and ground state.", "In our tests on oxides, the gap in r²SCAN with a U missed measured ones by 0.5 eV on average, and was about as often too wide as too narrow.", "r²SCAN+U can choose the wrong magnetic order, or give one to a crystal that really has none.", "With a U, an order of the d orbitals can distort a crystal far more than it really does."], "caution": "Some of these results are doubtful; see the notes after them.", "structure": {"cell": {"a": 4.811, "b": 4.83, "c": 16.095, "alpha": 90.37, "beta": 90.38, "gamma": 119.43}, "sites": [["Ca", "1a", 0, 0, 0], ["Ca", "2i", 0.3283, 0.6633, 0.3364], ["Mg", "1b", 0, 0, 0.5], ["Fe", "2i", 0.3361, 0.6682, 0.832], ["C", "2i", 0.0057, 0.0015, 0.7542], ["C", "2i", 0.3341, 0.6657, 0.09], ["C", "2i", 0.3366, 0.6687, 0.575], ["O", "2i", 0.0298, 0.7467, 0.7545], ["O", "2i", 0.0571, 0.6423, 0.0884], ["O", "2i", 0.0923, 0.3882, 0.5762], ["O", "2i", 0.2592, 0.275, 0.7527], ["O", "2i", 0.2705, 0.0201, 0.2477], ["O", "2i", 0.2988, 0.9143, 0.5762], ["O", "2i", 0.3603, 0.412, 0.09], ["O", "2i", 0.3804, 0.2955, 0.4242], ["O", "2i", 0.4136, 0.0601, 0.9115]], "relaxed_in": "r²SCAN+U (U = 2.5 eV on Fe)", "starting_structure": "a calculated one from the Materials Project"}, "values": {"sites": {"Ca1": {"Vzz_1e21_V_per_m2": -1.95, "asymmetry": 0.18, "isotope": "43Ca", "quadrupole_coupling_size_MHz": 1.93, "highest_NQR_line_MHz": 0.412}, "Ca2": {"Vzz_1e21_V_per_m2": -1.69, "asymmetry": 0.16, "isotope": "43Ca", "quadrupole_coupling_size_MHz": 1.67, "highest_NQR_line_MHz": 0.357}, "Mg": {"Vzz_1e21_V_per_m2": -0.22, "asymmetry": 0.36, "Vzz_axis": "at 25° to its shortest bond (to O)", "isotope": "25Mg", "quadrupole_coupling_size_MHz": 1.05, "highest_NQR_line_MHz": 0.309}, "Fe": {"Vzz_1e21_V_per_m2": 19.1, "asymmetry": 0.14}, "C1": {"Vzz_1e21_V_per_m2": 3.03, "asymmetry": 0.08}, "C2": {"Vzz_1e21_V_per_m2": 3.04, "asymmetry": 0.08}, "C3": {"Vzz_1e21_V_per_m2": 3.14, "asymmetry": 0.01}, "O1": {"Vzz_1e21_V_per_m2": 12.4, "asymmetry": 0.88, "isotope": "17O", "quadrupole_coupling_size_MHz": 7.71, "highest_NQR_line_MHz": 2.08}, "O2": {"Vzz_1e21_V_per_m2": 12.2, "asymmetry": 0.99, "isotope": "17O", "quadrupole_coupling_size_MHz": 7.52, "highest_NQR_line_MHz": 1.99}, "O3": {"Vzz_1e21_V_per_m2": 12.4, "asymmetry": 0.92, "isotope": "17O", "quadrupole_coupling_size_MHz": 7.71, "highest_NQR_line_MHz": 2.07}, "O4": {"Vzz_1e21_V_per_m2": 12.2, "asymmetry": 0.96, "isotope": "17O", "quadrupole_coupling_size_MHz": 7.55, "highest_NQR_line_MHz": 2.01}, "O5": {"Vzz_1e21_V_per_m2": 12.2, "asymmetry": 0.98, "isotope": "17O", "quadrupole_coupling_size_MHz": 7.52, "highest_NQR_line_MHz": 2.0}, "O6": {"Vzz_1e21_V_per_m2": 12.4, "asymmetry": 0.93, "isotope": "17O", "quadrupole_coupling_size_MHz": 7.65, "highest_NQR_line_MHz": 2.05}, "O7": {"Vzz_1e21_V_per_m2": 12.4, "asymmetry": 0.89, "isotope": "17O", "quadrupole_coupling_size_MHz": 7.7, "highest_NQR_line_MHz": 2.07}, "O8": {"Vzz_1e21_V_per_m2": 12.3, "asymmetry": 0.92, "isotope": "17O", "quadrupole_coupling_size_MHz": 7.63, "highest_NQR_line_MHz": 2.04}, "O9": {"Vzz_1e21_V_per_m2": 12.2, "asymmetry": 0.97, "isotope": "17O", "quadrupole_coupling_size_MHz": 7.54, "highest_NQR_line_MHz": 2.01}}}, "ground_state": {"method": "r²SCAN+U", "program": "dft", "energy_above_hull_meV_per_atom": 1, "magnetic_order": "antiferromagnetic"}, "notes_on_the_results": {"notes": ["Where the asymmetry is near 1, Vzz's sign and axis say little.", "The remaining notes are on the crystal's structure and ground state.", "The crystal's relaxation began in space group P-3 with 30 atoms in the primitive cell, and didn't keep that symmetry.", "The electrons with a U may settle in several states, and this is the lowest that a search found in this cell."]}, "run_times": {"this_property": ["r²SCAN+U single point with electric field gradients (60 atoms, 64 k-points, spin-polarised): 85 s on 16 vCPUs (AMD EPYC)."]}}